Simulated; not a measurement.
{"formula": "Sr2LaGaO5", "space_group": "Fmmm", "property": "point defect", "of": {"defect": "Sr vacancy", "site": ["Sr", "8f", 0.25, 0.25, 0.25]}, "method": {"name": "r²SCAN supercell at one k-point, searched from several starting structures in PBEsol, corrected for its size, and set against HSE06's band edges", "program": "VASP 6.6.1, with our DFT code for the band edges and the permittivity, and pydefect 0.10.1 for the correction", "known_error": "This sort of defect wasn't checked systematically, but donors' levels deeper than 0.1 eV were 0.4 eV from measured ones on average, and anion vacancies' 0.6 eV, and localised holes were up to 0.8 eV too deep; formation energies were 0.5 eV off for Schottky and Frenkel pairs, nearly all in halides, and a like calculation of neutral oxygen vacancies was 0.8 eV off."}, "notes": ["At a charge of 0 or above, the vacancy's holes can bond the anions around it in many ways. So further starting structures brought those anions together, or moved one towards the empty site. The most promising new structures, if any, were also relaxed in r²SCAN, and count where it finds them clearly lower. A still lower one isn't ruled out. Much of the conduction-band bottom lies on La, whose 4f levels r²SCAN misplaces, so the defect's levels are less sure than usual.", "The remaining notes are on the crystal's structure and ground state.", "The gap in r²SCAN is typically 20 to 30% too narrow, by our tests."], "caution": "Some of these results are doubtful; see the notes after them.", "values": {"host_band_gap_eV": 4.99, "stable_charges": [2, -1, -2], "further_charges_may_be_stable": true, "transition_levels": [{"charges": "+2/-1", "above_valence_band_eV": 0.09, "below_conduction_band_eV": 4.9}, {"charges": "-1/-2", "above_valence_band_eV": 0.91, "below_conduction_band_eV": 4.08, "kind": "hole localised at the defect"}], "formation_energy_with_fermi_level_at_valence_band_top_eV": {"+2": 3.41, "0": 3.67, "-1": 3.69, "-2": 4.6}, "formation_energy_with_fermi_level_in_mid_gap_eV": -0.39, "growth_for_these_energies": {"favours_the_defect": "most", "chemical_potentials_from_elements_at_0_K_eV": {"Sr": -4.85}, "in_equilibrium_with": ["O₂ gas at 1000 K and 1 bar", "solid SrO from the Materials Project"]}, "opposite_growth": {"chemical_potentials_from_elements_at_0_K_eV": {"Sr": -2.14}, "in_equilibrium_with": ["solid SrO from the Materials Project", "solid SrLaGaO₄ from the Materials Project", "solid SrGa₄ from the Materials Project", "solid La₃GaO₆ from the Materials Project"], "adds_to_formation_energy_eV": 2.71}, "unpaired_electrons": {"+2": 0, "-1": 1, "-2": 0}, "capture_of_a_carrier": {"charge_before": -1, "captures": "electron", "zero_phonon_line_eV": 4.08, "relaxation_energy_eV": 1.28, "mean_phonon_energy_meV": 36, "huang_rhys_factor": 35.2, "classical_barrier_to_nonradiative_capture_eV": 1.53, "emission_peak_if_radiative_eV": 2.8, "emission_width_at_300_K_eV": 0.65}}, "structure": {"cell": {"a": 9.583, "b": 9.702, "c": 11.353}, "sites": [["Sr", "8f", 0.25, 0.25, 0.25], ["Sr", "8g", 0.1734, 0, 0], ["La", "8h", 0, 0.3208, 0], ["Ga", "8i", 0, 0, 0.2486], ["O", "8e", 0.25, 0.25, 0], ["O", "16m", 0, 0.1474, 0.1463], ["O", "16n", 0.1429, 0, 0.356]], "relaxed_in": "r²SCAN", "starting_structure": "a calculated one from the Materials Project"}, "ground_state": {"method": "r²SCAN", "program": "our DFT code", "energy_above_hull_meV_per_atom": 4, "magnetic_order": "none"}, "notes_on_the_results": {"notes": ["Charges from +2 to −2 were calculated, in a supercell of 72 atoms whose images lie 9.7 Å apart. There, at one mean-value k-point, away from Γ, VASP relaxed 30 defect structures with PBEsol, and then, with r²SCAN, the best at each charge that the defect held. A relaxation stops, often at its first step in the second functional, once it is predicted to gain under 4 meV more in the first or 8 meV in the second, and that gain is counted. One that runs out of steps may have up to 50 meV left. The size correction (after Kumagai and Oba) uses a static permittivity of 36 to 53 by axis. Of two sites it is on the one that is lowest at a charge of −2, by 0.47 eV in PBEsol. Its other charges were started only there, and on another site its levels may differ.", "Aligned by the mean electrostatic potential, HSE06's valence-band top lies 0.73 eV below r²SCAN's, and its conduction-band bottom 0.28 eV above r²SCAN's, whose gap is 3.98 eV with the supercell's settings. Unless it is said below, a deep level stays put while those edges move, so its depth changes by that edge's shift.", "The level (+2/−1) is where those two charges cross, but the charge +1 may be stable between them, since its electron might trap itself in so polar a crystal, and no distortion that would trap it was calculated. Whatever that state's energy, the charges +2 and 0 cross 0.13 eV above the valence-band top and 4.86 eV below the conduction-band bottom. At the level (−1/−2) the hole is localised on a single O (one with 2 La and 3 Sr neighbours). Its energy is taken from the orbital that it empties, in the distorted cell with that orbital filled, since r²SCAN would spread it out, and moves with the valence-band top from r²SCAN to HSE06.", "At a charge of −2, its 10 nearest O (at first 2.84 to 2.90 Å away) move about 0.2 Å outwards, and its 4 nearest Ga (at first 3.41 Å away) move about 0.05 Å inwards. At a charge of +2, one O atom nearby moves 1.5 Å towards the site, and then has 1 O at 1.51 Å, while one other O atom moves 1.4 Å towards the site, and 4 atoms have between them formed 2 O–O bonds of 1.51 Å. At a charge of −1 the defect has the localised hole. 84% of its orbital is on one O. The O's 2 bonds to La, of 2.45 Å, lengthen by 0.16 Å, and its 3 bonds to Sr, of 2.53 to 2.61 Å, lengthen by between 0.02 and 0.31 Å. The O moves 0.28 Å relative to those neighbours.", "At a charge of 0 it or the atoms near it can rearrange, but the best such structure that was found misses being stable by 0.08 eV where it comes nearest: one O atom nearby moves 1.5 Å towards the site, and then has 1 O at 1.51 Å.", "These energies put the crystal 4 meV per atom above its competing phases of other formulas, which is within the functional's error, so it is taken as level with them, which narrows the chemical potentials' range or fixes them.", "At a charge of −1 the defect can capture an electron from the conduction-band bottom, which frees 4.08 eV. The atoms then move, by 5.1 amu^½ Å in mass-weighted distance, and give 1.28 eV to phonons, so the emission peaks at 2.80 eV. Of that relaxation, 0.44 eV is the correction for the cell's size, mostly for the ions' polarisation beyond it. The motion and its forces are only those within the cell. By the forces that set off that motion, the phonons' mean energy is 36 meV, and so the Huang–Rhys factor is 35. That makes the band 0.51 eV wide at half its height in the cold, and 0.65 eV at 300 K. The two states' parabolas cross 1.5 eV up, which is the classical barrier to capture without light. Any error in HSE06's gap passes into these energies. Stiff modes rule the phonons' mean energy, so the Huang–Rhys factor is a lower bound. In our tests in GaN, this method's emission peaks were 0.15 to 0.9 eV too low.", "These further numbers aren't settled. With a calculated band mass of 1.8 free-electron masses, a hydrogen-like model would bind the electron at a charge of +1 by roughly 0.057 eV.", "With the Fermi level at the conduction-band bottom, La on Sr's site and a distant vacancy of La together cost 2.4 eV less, so there this vacancy may turn into such a pair. By this method a hole also traps itself in the perfect crystal, by 0.60 eV, so no more than the rest of its depth binds it to the defect.", "O₂ is taken as no richer than at 1000 K and 1 bar, and all else is at 0 K. With the Fermi level less than 2.69 eV below the conduction-band bottom its energy is below zero, so it would form until it had pushed the Fermi level back.", "The level (+2/−1) lies so near the valence-band top that the charge +2 may not be stable. Only the nearest neighbours are listed, so longer bonds may be left out. HSE06 often makes so wide a gap too narrow, by a few tenths of an eV or, in the widest, by over 2 eV, so levels may lie further from one edge or both than is given, and one just inside the true gap may be missed. The edges' error also passes into the formation energies of charged states, and of those with a shallow or localised carrier."]}, "run_times": {"this_property": ["Our DFT code, r²SCAN single point (18 atoms, 32 k-points): 14 s on 4 vCPUs (Intel Xeon).", "Our DFT code, HSE06 single point with band energies (18 atoms, 3×3×3 k-mesh, bands at 2 k-points): 72 s on 16 vCPUs (Intel Xeon).", "Our DFT code, r²SCAN single point with band energies (18 atoms, 75 k-points, bands at 4 k-points): 26 s on 4 vCPUs (Intel Xeon).", "Our DFT code, r²SCAN DFPT Γ-point phonons, permittivity and Born charges with their ground state (18 atoms, 32 k-points, further k-points of its own for the field's response): 35 s on 16 vCPUs (AMD EPYC).", "pydefect, finite-size charge corrections, 29 runs: 2 to 5 s each on 4 vCPUs (Intel Xeon), summing to 70 s.", "Its runs, timed or not, include those on the perfect crystal, and any on an element, but not those behind its hull of competing phases."]}}